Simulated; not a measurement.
{"formula": "TlCeSe2", "space_group": "R-3m", "property": "magnetic ground state among collinear orders", "method": {"name": "r²SCAN+rVV10", "program": "dft", "known_error": "On compounds of Ce, Yb and the actinides in our tests, it told rightly whether a magnet has a net moment or is an antiferromagnet in 29 of 41, and gave moments to 30 of 43 that have no magnetic order. Its competing phases and elements may have used any of our builds. Put on one zero, their energies agreed within 0.13 meV per atom in nine of ten, but about one magnetic run in fifty ended in another state."}, "notes": ["The moments are spins alone, and a site's is that within a sphere whose radius is about 0.4 of its atom's shortest bond.", "The values with spin–orbit coupling rest on a further run, with no atom moved and the spins started along c. All the others leave it out. A small change in Ce's spin doesn't show that the coupling matters little.", "r²SCAN leaves the 4f electron of trivalent Ce at the Fermi level, which can make an insulator a metal. A partly filled 4f shell has several states in r²SCAN, and a calculation can end in one that is up to 0.1 eV per atom above the lowest.", "The nearest spins form triangles, whose three spins can't all be opposed. So a non-collinear order, which this search leaves out, may be lower.", "The moment on Ce is the spin alone, without the orbital moment, which opposes the spin and is usually larger."], "caution": "Some of these results are doubtful; see the notes after them.", "values": {"magnetic_order": "antiferromagnetic", "kind_of_order_is_decided_in_this_method": false, "net_moment_μB_per_formula_unit": 0.0, "site_moments_μB": {"Ce": [1.02, -1.02]}, "with_spin_orbit": {"sizes_of_spin_moments_μB": {"Ce": 1.0}}, "without_it_on_the_same_k_points": {"sizes_of_spin_moments_μB": {"Ce": 1.02}}, "list_of_orders": [{"order": "the ground state's order (spins opposed in 2/3 of the Ce–Ce pairs at 4.34 Å and 1/3 at 8.02 Å)", "energy_meV_per_magnetic_atom": -0.5}, {"order": "spins opposed in 2/3 of the Ce–Ce pairs at 4.34 Å and 2/3 at 8.02 Å", "energy_meV_per_magnetic_atom": -0.3}, {"order": "spins opposed in none of the Ce–Ce pairs at 4.34 Å and all at 8.02 Å", "energy_meV_per_magnetic_atom": -0.2}, {"order": "parallel spins", "energy_meV_per_magnetic_atom": 0}]}, "structure": {"cell": {"a": 4.336, "c": 22.85}, "sites": [["Tl", "3a", 0, 0, 0], ["Ce", "3b", 0, 0, 0.5], ["Se", "6c", 0, 0, 0.2376]], "relaxed_in": "r²SCAN+rVV10", "starting_structure": "a calculated one from the Open Quantum Materials Database"}, "ground_state": {"method": "r²SCAN+rVV10", "program": "dft", "energy_above_hull_meV_per_atom": 0}, "notes_on_the_results": {"notes": ["By their coarse meshes of k-points, the list's energies can be several meV off.", "The lowest orders that were compared lie within 1 meV per magnetic atom of each other, so in this method the crystal would order only below about 10 K, if at all, unless other pairs of spins couple more strongly.", "The magnetic order is undecided, since the lowest states are too close to rank with confidence. One of them has a net moment of 1.0 μB per formula unit, and the values are for another. Spins are opposed in 2/3 of the Ce–Ce pairs at 4.34 Å. The spins form alternating (101) layers, 3.7 Å apart.", "This is the lowest state found from five collinear starts. The list's distances and energies, per Ce, are from rougher runs with fewer k-points, on the structure relaxed from parallel spins. With the two compared states relaxed and with the full k-points, this state lies 0.5 meV per Ce below parallel spins. In the rougher runs, an opposed order at −0.5 meV per Ce has a gap in r²SCAN+rVV10 that is 0.06 eV wider than parallel spins'. The list leaves out the state without moments, which lies at +622.", "Beside the open 4f shell of trivalent Ce, the gap in r²SCAN+rVV10 usually opens at the 4f levels, and one of this size was typically a third of HSE06's in our tests."]}}